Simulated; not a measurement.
{"formula": "LaY2Pd", "space_group": "P4/mmm", "property": "relaxed structure and formation energy", "method": {"name": "r²SCAN", "program": "dft", "known_error": "On alloys and other crystals with few anions or none in our tests, it missed measured formation enthalpies by 0.05 eV per atom and volumes by 1.5% on average. Its competing phases and elements may have used any of our builds. Put on one zero, their energies agreed within 0.13 meV per atom in nine of ten, but about one magnetic run in fifty ended in another state."}, "notes": ["A learned potential took the relaxation's first steps, and DFT finished it. No distortion of lower symmetry was looked for, except any that an order of spins or orbitals brings, so the crystal may be unstable against one.", "The hull is built from a list of measured and predicted phases of these elements, in the same method. Most of those were relaxed by a learned potential and then loosely by DFT, which in a few left the potential's cell as it was.", "In our tests the cohesive energies of 22 transition metals missed by 0.4 eV per atom on average, and a compound carries its elements' errors in proportion.", "The states at the Fermi level are averaged over about 0.1 eV.", "The formation energy is relative to double hcp La, hcp Y (ferromagnetic in r²SCAN, unlike the real metal; the moments lower that metal by about 40 meV per Y atom) and fcc Pd (ferromagnetic in r²SCAN, unlike the real metal; the moments lower that metal by about 10 meV per Pd atom)."], "caution": "Some of these results are doubtful; see the notes after them.", "structure": {"cell": {"a": 3.606, "c": 8.658}, "sites": [["La", "1a", 0, 0, 0], ["Y", "2h", 0.5, 0.5, 0.3083], ["Pd", "1b", 0, 0, 0.5]], "relaxed_in": "r²SCAN", "before_relaxation": {"source": "a calculated one from the Alexandria database", "space_group": "P4/mmm", "cell": {"a": 3.574, "c": 8.917}, "sites": [["La", "1a", 0, 0, 0], ["Y", "2h", 0.5, 0.5, 0.3117], ["Pd", "1b", 0, 0, 0.5]]}}, "values": {"formation_energy_eV_per_atom": -0.418, "energy_above_hull_meV_per_atom": 52, "cohesive_energy_eV_per_atom": 4.49, "band_gap_eV": 0.0, "states_at_fermi_level_per_eV_per_atom": 0.59, "unenhanced_sommerfeld_coefficient_mJ_per_K2_per_mol_of_atoms": 1.39, "density_g_per_cm3": 6.24, "volume_Å3_per_atom": 28.15, "magnetic_order": "antiferromagnetic", "kind_of_order_is_decided_in_this_method": true, "net_moment_μB_per_formula_unit": 0.0, "dimensions_of_bonding": 3, "is_polar": false, "nearest_neighbours_Å": {"Y–Pd": 3.04, "La–La": 3.61}, "neighbours": {"La": "4 La at 3.61 Å and 8 Y at 3.69 Å [cuboctahedron]", "Y": "4 Pd at 3.04 Å, 5 Y (1 at 3.32 and 4 at 3.61 Å) and 4 La at 3.69 Å", "Pd": "8 Y at 3.04 Å [cube]"}, "shortest_distances_of_other_pairs_Å": {"Pd–Pd": 3.61}, "lowest_mixture_of_other_formulas": [{"formula": "Y3Pd", "space_group": "Pnma", "share_of_atoms": 0.5, "formation_energy_eV_per_atom": -0.481, "structure_is_from": "the Materials Project"}, {"formula": "YPd", "space_group": "Cmcm", "share_of_atoms": 0.25, "formation_energy_eV_per_atom": -0.921, "structure_is_from": "the Materials Project"}, {"formula": "La", "share_of_atoms": 0.25}], "energy_above_that_mixture_meV_per_atom": 52}, "notes_on_the_results": {"notes": ["Another structure of this formula, one from Alexandria in space group Pnma, lies 41 meV per atom below the crystal. That structure has a formation energy of −0.459 eV per atom and 29.9 Å³ per atom, and is listed with 16 atoms in its primitive cell. On its own mesh of k-points, that structure's gap is zero in r²SCAN.", "DFT often gives a metal weak moments that the real one lacks, so this one's may not be real."]}, "run_times": {"relaxation_and_ground_state": ["The learned potential PET-MAD, first guess at the structure, which DFT may not use (4 atoms): 22 s on 4 vCPUs (AMD EPYC).", "r²SCAN single point, 14 runs: from 8 s (4 atoms, 294 k-points, light settings) to 31 s (8 atoms, 144 k-points, spin-polarised, light settings) on 4 vCPUs (Intel Xeon), summing to 3.8 min.", "r²SCAN relaxation, 2 runs (4 atoms, 384 k-points): 20 s (5 steps) and 69 s (spin-polarised, 6 steps) on 4 vCPUs (Intel Xeon).", "r²SCAN relaxation, 2 runs (4 atoms, 1,960 k-points, 5 steps): 15 s and 28 s (spin-polarised) on 16 vCPUs.", "r²SCAN single point with band energies (4 atoms, 1,960 k-points, bands at 198 k-points, spin-polarised): 56 s on 16 vCPUs (Intel Xeon).", "Together these used 49 vCPU-minutes."]}}